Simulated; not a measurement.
{"film": "CoSi2", "face": "CoSi₂(110)", "precursor": "Co(EtCp)2", "co_reactants": ["Si2Cl6", "H2"], "abbreviations": {"EtCpH": "1-ethylcyclopentadiene, C7H10", "EtCp": "ethylcyclopentadienyl, C7H9"}, "about": "A calculated cycle of thermal atomic layer deposition (ALD), in growth on one face of the film itself, so it says nothing of nucleation on another material. Its values are calculated, and use a measurement only where they say so. The precursor and the process may never have been tried, and volatility wasn't calculated. * marks an adsorbed species, (g) a gas and (s) a solid. Formulas show which atoms are joined, and no multiple bonds.", "caveat": "In rev-vdW-DF2's tests of this slab with Cl, CO and an adatom, a finer k-mesh than the energies' moved an energy of adsorption by up to 0.03 eV (1.8%), a wider cell (where the site was the same) by 0.02 eV (1.3%), and more held layers by 0.03 eV (1.8%), where the percentages are of those energies' mean size.", "series": ["Thermal ALD on CoSi₂(110) with Si2Cl6 and then H2, in which the metal's precursor changes", "Thermal ALD on CoSi₂(110) from Co(EtCp)2, in which the co-reactant changes", "Thermal ALD from Co(EtCp)2 and Si2Cl6 and then H2, in which the film or its face changes"], "conditions": "Co(EtCp)2 at 10 Pa for 2 s, then Si2Cl6 at 100 Pa for 10 s, then H2 at 100 Pa for 10 s, each followed by 5 s in vacuum.", "method": {"slab": "The slab was cut from the crystal at rev-vdW-DF2's lattice (a = 5.349 Å), and is 7.6 Å thick, with its lowest 60% of atoms held and Co and Si outermost. In rev-vdW-DF2 its surface energy is 16% above that of the lowest face that was tried, (111), at chemical potentials midway between those of the film's equilibria with its two neighbouring solids.", "dft": "Plane-wave PAW DFT in our DFT code. Each adsorbed fragment and each step was calculated alone on a slab about 11 to 14 Å wide. Learned potentials proposed poses and paths, and rev-vdW-DF2 gave the structures and the adsorbates' harmonic vibrations. r²SCAN+rVV10, optB88-vdW and RPBE are single points on those. optB88-vdW is close kin to rev-vdW-DF2, so their agreement shows little. RPBE has no dispersion, and can leave a molecule unbound on those structures, which acts as a false barrier to its landing, so its kinetics means little for bulky precursors.", "network": "The steps were listed by rule: the loss of each ligand, the scissions of small fragments, chosen transfers of H and of ligands, and the ways to volatile products. A step outside that list may be faster. A metal complex or silane that any of our cycles doses is taken only in the pose in which it lands, even where a step makes it on the face. Some have a form that is lower by 0.2 to about 2 eV, so such a step can be far too slow. A larger ligand breaks down only by the one or two routes that a rough search with the learned potential PET-MAD found easiest, and takes H in one order. That choice matters: for one Ru precursor, adding other cycles' carbon fragments cut the growth 7 to 600 times, and the precursor's own deposition thousands of times.", "rates": "Harmonic transition-state theory, on the adsorbates' own modes less a saddle's lowest, with those under 50 cm⁻¹ raised to that, and ideal gases with their full entropy. There's no tunnelling, and equivalent paths count once. Diffusion and a molecule's landing in its adsorbed state are assumed to have no barrier. An atom joins or leaves a solid, with no barrier, as a bare adatom. On a flat face a lone one usually lies well above the solid, so the last ligand may leave more easily at a real step or island. A metal atom can also do so with one of the face's O, as at a kink, and in a further run with one halogen. Either can give etching, which may or may not be real. Where DFT's layers of a compound film's own elements, or of Al or Zn, gather into islands, atoms also pass straight between those and the solids, which can speed etching as well as growth, though a step's values are a lone adatom's. Other atoms first have to leave theirs.", "simulation": "Our own mean-field rate equations, with 15 sites a nm² and nothing fitted to measurements, ran from the clean face for up to 100 cycles. Residues can go on building up for thousands, so even a growth that isn't marked as still changing may later fall, or stop. By-products never return, one with a metal, Si or B but no C or H leaves no faster than its vapour pressure in that functional allows (where it isn't also a reactant, and the calculated solids and 100 Pa of O2 can make it up; RPBE's is often many powers of ten above the others', and can give false etching), and the face keeps its structure. In a cycle, residues stay on top and block the face, and a solid that their chemical potentials favour is only noted. The precursor was also run by itself, on the steps that all its cycles on this face share, and once more with its metal's carbides, nitrides, oxides and phosphides free to grow and one atomic layer of the film within reach. Any carbon of its own can also become graphite, with no barrier, in a third such run, and in no other. In those three its own O, and its N except on a nitride, are crowded as its other fragments are. No other solid has a surface of its own, so the model can miss the growth of an oxide that ends a real window. The cycles ended sooner only where they repeated exactly, or were very slow to integrate. Any others are marked as still changing if their deposit varied by over 5% plus 0.005 atoms a nm² in the last 30, unless they swing. A swing's mean can depend on the time steps. The metal and each calculated compound of the film's two elements can grow, with no barrier to nucleation or to mixing, though a bare metal atom reaches a compound only through its pure solid, and one atomic layer of the earlier film can react in each cycle, or in the whole of a reactant's run by itself. Many windows rest on that depth. Si or B that nothing takes up stays adsorbed, so its dose limits itself by assumption. Bare foreign adatoms that are under 1e-20 a site name no solid, unless the face also holds islands of them, or bare carbon chains.", "crowding": "A fragment's binding weakens as in DFT's layers of it, or of one with the same two or more atoms other than H, and steeply beyond the densest, which a small cell can make too sharp for a large ligand. Any other, and NH3, is raised by the layer's spreading pressure times its van der Waals footprint, and if it's volatile by at most its binding. Any attraction in DFT's layers is left out, unless single atoms gather into islands. A gas with a calculated vapour pressure counts as volatile above 1e-4 Pa, a sharp switch that can itself start or stop the growth. Only this cycle's own layers lend their curves, so another cycle on this face may crowd the same fragment differently. A molecule that may lie on top of the layer takes almost no room, so one that evaporates slowly can pile up past a layer. A metal complex's saddle is raised as its reactants are, and any other by the mean of its two sides. There are no hydrogen bonds between unlike species, so NH3 and H2O are hindered too much. In 5678 of our rev-vdW-DF2 calculations of a fragment or a saddle in a layer of another, made after this rule was chosen, the mean rise was 0.52 eV, and 0.80 eV by this rule, whose mean error was 0.50 eV (77% of the rises' mean size). 40% of those layers were of O, CO, Cl or F, and 75% on pure metals. A full layer can jam, since a step's products need their whole size in it, which can give a false lack of growth. Growth can be very sensitive to those sizes: making one residue 7% smaller cut one cycle's a hundredfold, and giving fragments that differ only in H their own sizes, in place of one, moved some onsets by over 200 K, in several functionals alike. The model also assumes that H crowds only H, that bare metal atoms crowd only each other, that a co-reactant's own O, N, halogen, Si, B, Al or Zn species crowd only each other (but for O beside a halide or oxide precursor), and that all the rest crowd each other. In DFT's layers those groups do crowd each other. The assumption stands in for a real layer's defects and for reactions on top of it, so the groups' amounts can add up to more than a real face holds. One further run has a single group. Where a layer was calculated in two cells, and its lone fragment binds more strongly in the wider one than in the narrower, that gain is left out, as is any smaller repulsion."}, "checks_against_measurements": ["This model missed our pass mark against published processes (70% of each outcome right, and temperatures within 50 K, better than guessing their median and 75% in order). So did an earlier version, whose cases guided its changes. It ran at its own doses, on flat faces, and is fitted to no case, but wasn't built blind to any. Growth counted, self-limited or not, at any temperature that the paper tried, unless one foreign solid stayed favoured. The figures are rev-vdW-DF2's. Its new cases are too few for a pass. Of 6 processes that grew the metal, it grew it in 3, but all of those are just old cases with one more dose. In 6 that grew an oxide or a nitride, it grew no metal, but nothing else either. For 7 precursors, its temperatures of decomposition were a mean 219 K from the published ones (42% of the absolute temperature; +162 K with its sign), or 120 K (23%; +40 K) if their carbon can become graphite, against 85 K for guessing their median. Many of the published ones are only upper bounds, and one is disputed. On the old cases, which are no test of the changes, it grew the metal in 19 of the 24 that did (RPBE in 4, and rev-vdW-DF2 in 2 if every adsorbate crowds every other), and wrongly in 3 of the 11 that didn't. It was off by 78 K (16%; +58 K) in 18 lowest reported temperatures of growth, against 47 K for guessing, and by 267 K (50%; +255 K) in 8 of decomposition, or 126 K (24%; +37 K) with graphite, against 86 K. Temperatures outside 50 to 650 °C count as those ends, and without graphite 9 of the 15 precursors didn't decompose below 650 °C. Most of the processes that grew the metal burn the ligands of Ru, Rh or Ir, and none confirms the model's growth from a chloride, or of a silicide or an aluminide.", "The model also missed our pass mark on published processes for Co, Cu, Ni, Pt, W and four nitrides, with no silicide or aluminide among them. They were listed beforehand, but the model was then changed after runs on closely related cycles, and a few weren't calculated. In rev-vdW-DF2 it grew the metal in 13 of 15 that did (7 if every adsorbate crowds every other, and 4 in RPBE), though two of those were only a Cu precursor's own decomposition. The count stayed at 13 until more of nitrogen's steps were added, which made it 14, but that came after these results had been seen, so the gain is no test. It grew the metal in just 2 of 12 more that had been set aside as poorer tests. It grew a conducting nitride in 2 of 10 that did, and only from 450 °C. Of 28 that gave an oxide, another nitride or nothing, it wrongly grew the conductor in 11 (4 with that crowding), and nothing in 14. With O₂ or O₃ as the only co-reactant, all 12 processes of Co, Cu, Ni and W really gave oxides, but it gave the metal in 7. It was off by a mean 122 K (23% of the absolute temperature; +89 K with its sign) in 11 lowest reported temperatures of growth, most of all on the nitrides, against 79 K for guessing their median. In 11 temperatures of decomposition, many only bounds and none on Cu or Ni, it was off by 264 K (51%; +264 K), or 135 K (26%; +84 K) with graphite, against 66 K. Those figures count as 650 °C the 2 that didn't grow below that, and the 7 that didn't decompose (1 with graphite).", "Against the tabulated enthalpies of 26 whole reactions of 12 precursors (halides, carbonyls and RuO₄), for each molecule of precursor, the mean absolute error was 1.57 eV (47% of the mean size) in rev-vdW-DF2, 1.59 (47%) in r²SCAN+rVV10, 1.94 (57%) in optB88-vdW and 1.76 (52%) in RPBE. Every one was too far uphill in every method, so the methods' spread doesn't show this error. VASP repeated three of them in all but RPBE, and was a further 0.05 to 0.36 eV uphill (2% to 13% of the error). In rev-vdW-DF2, 93 differences between them of over 0.3 eV (5.1 on average) were 15% off, and 95% had the right sign. So rev-vdW-DF2 missed our pass mark (0.5 eV and 15%). For 3 that burn two precursors' ligands, the mean absolute error was 5.53 eV (8.9% of the mean size) in rev-vdW-DF2, 4.46 (7.1%) in r²SCAN+rVV10, 5.67 (9.1%) in optB88-vdW and 4.88 (7.8%) in RPBE. So rev-vdW-DF2 missed our pass mark (the same).", "Against 15 barriers of small molecules on Ru, Rh, Ir and NiAl, derived from measurements (three are those of functionals that match molecular beams, one of them RPBE), the mean absolute error was 0.41 eV (46% of the mean size) in rev-vdW-DF2, 0.50 (55%) in r²SCAN+rVV10, 0.35 (39%) in optB88-vdW and 0.16 (18%) in RPBE. On average rev-vdW-DF2 put the 7 from the gas 0.56 eV (77%) too low, the 5 splittings on the surface 0.29 eV (31%) too low and the 3 recombinations 0.28 eV (22%) too high. In rev-vdW-DF2, 29 differences between them of over 0.2 eV (0.87 on average) were 58% off, and 86% had the right sign. So rev-vdW-DF2 missed our pass mark (0.2 eV and 25%, with differences under 50% off and 85% right in sign). RPBE met it. Trends between faces are barely tested. No measured case had a halogen, a precursor or a large ligand, or was on Mo or a silicide.", "Against 9 binding energies of H, O and small molecules on Ru, Rh and Ir, derived from measurements, the mean absolute error was 0.33 eV (29% of the mean size) in rev-vdW-DF2, 0.49 (43%) in r²SCAN+rVV10, 0.33 (29%) in optB88-vdW and 0.29 (25%) in RPBE. In rev-vdW-DF2, all of them were too strong. RPBE's error is mostly that of NH₃ and two alkanes, which it binds too weakly or not at all. In rev-vdW-DF2, 7 differences between them of over 0.2 eV (0.61 on average) were 25% off, and 100% had the right sign. So rev-vdW-DF2 missed our pass mark (0.2 eV and 25%, with differences under 50% off and 85% right in sign). Trends between faces are barely tested. No measured case had a halogen, a precursor or a large ligand, or was on Mo or a compound."], "this_network": {"fragments": 79, "steps": {"with a saddle": 103, "with no saddle on their lowest proposed path": 2, "dropped, since a fragment of theirs falls apart by itself": 2}, "layers": 13}, "how_steps_are_given": "Each functional's list is the reaction energy and the barrier (electronic, in eV), and log10 of the rate constant per second at 200, 300 and 400 °C. All are for the bare face, and count from reactants that lie apart, so crowding changes them. A rate is the constant times each reactant's coverage, and a landing's is for one site at its dose's pressure. The bonds and the prefactor are rev-vdW-DF2's, and the prefactor goes with the electronic barrier at 300 °C. The lists of fastest steps rank only scissions, chosen transfers and desorption, and not additions or most other reverse steps, which may be faster.", "cycle": {"simulation": "rev-vdW-DF2's at 425 °C", "outcome": "self-limited growth, with solid C favoured", "its last cycle's balance for each Co atom, to two figures, without traces but with side reactions, which an endless supply of gas can make huge": "Co(EtCp)2(g) + Si2Cl6(g) + 8.2 H2(g) → 0.99 CoSi2(s) + 0.32 cyclo[C(CHCH3)CHCHCHCH](g) + 0.17 CH3CHCH2(g) + 0.43 CH3CCH(g) + 4 C2H4(g) + 0.14 C2H2(g) + 1.7 CH4(g) + 6 HCl(g)", "route": "One closed route along that cycle's net flows, for one unit of CoSi2. Others run beside it, so its net reaction needn't be the balance.", "net": {"reaction": "Co(EtCp)2(g) + Si2Cl6(g) + 8 H2(g) → CoSi2(s) + 7 C2H4(g) + 6 HCl(g)", "electronic energy, and free energy at 200, 300 and 400 °C with each gas at 1 bar, in eV": {"rev-vdW-DF2": [4.9, 2.32, 1.68, 1.07], "r²SCAN+rVV10": [5.3, 2.72, 2.08, 1.47], "optB88-vdW": [5.16, 2.58, 1.95, 1.34], "RPBE": [3.18, 0.59, -0.04, -0.65]}, "agreement": "The functionals disagree on the sign at 300 °C, where they differ by up to 2.12 eV, or 147% of its mean size.", "by_other_methods": {"about": "Enthalpy at 298 K, partly from measurement. The gases and the solid's free atoms are in each method, in Gaussians, with rev-vdW-DF2's vibrations. The atoms condense by their elements' measured enthalpies of sublimation (CRC Handbook, 2000), and a compound forms from its elements in rev-vdW-DF2. It has no spin–orbit coupling, whose lowering of a heavy atom would put deposition further downhill. No rate or simulation uses it. Against the tabulated enthalpies of 12 reductions of gaseous halides and oxides by H₂, the mean absolute error was 0.46 eV (20% of the mean size) in ωB97M-V, 0.55 (23%) in ωB97M(2) and 0.35 (15%) in CCSD(T). So ωB97M-V missed our pass mark (0.5 eV and 15%). On the 26 reactions by which the slabs' methods were checked, the mean absolute error was 0.72 eV (21% of the mean size) in ωB97M-V, 0.85 (25%) in ωB97M(2) and 0.32 (9.4%) in CCSD(T). On the 3 that burn ligands, the mean absolute error was 1.68 eV (2.7% of the mean size) in ωB97M-V, 1.68 (2.7%) in ωB97M(2) and 0.32 (2.1%) in CCSD(T) (on the 1 that gave a value). No scored case had Rh or Ir. The double hybrid ωB97M(2) can break down on Ni and Co complexes: it gives 4.0 eV for Ni(CO)4 → Ni + 4 CO, over twice CCSD(T)'s 1.9. No scored case had Co.", "enthalpy_at_25_°C_eV": {"ωB97M-V": 4.43, "ωB97M(2)": 6.14}}}, "doses": [{"dose": "Co(EtCp)2", "sum": "Co(EtCp)2(g) + 2 Si* → CoSi2(s) + 2 cyclo[CCCHCHCH]* + 4/3 CCC* + 6 H2(g)", "steps": [{"step": "Co(EtCp)2(g) → Co(EtCp)2*", "rev-vdW-DF2": [-1.75, 0.0, 3.7, 3.7, 3.6], "r²SCAN+rVV10": [-1.74, 0.0, 3.7, 3.7, 3.6], "optB88-vdW": [-1.89, 0.0, 3.7, 3.7, 3.6], "RPBE": [-0.47, 0.0, 1.4, 0.8, 0.5]}, {"step": "Co(EtCp)2* → Co(cyclo[C(CHCH3)CHCHCHCH])(EtCp)* + H*", "rev-vdW-DF2": [0.11, 0.92, 3.9, 5.4, 6.4], "r²SCAN+rVV10": [-0.15, 0.92, 3.9, 5.4, 6.4], "optB88-vdW": [0.26, 1.03, 2.7, 4.4, 5.6], "RPBE": [1.45, 1.45, -2.8, -0.4, 1.3], "bonds_at_the_saddle": "C–H 1.57 Å", "log10_prefactor": 13.5}, {"step": "Co(cyclo[C(CHCH3)CHCHCHCH])(EtCp)* → Co(EtCp)* + cyclo[C(CHCH3)CHCHCHCH]*", "rev-vdW-DF2": [-1.92, 7.5, 8.6, 9.4], "r²SCAN+rVV10": [-2.1, 0.5, 8.7, 9.6, 10.3], "optB88-vdW": [-1.89, 0.49, 8.8, 9.7, 10.3], "RPBE": [-2.22, 0.46, 9.1, 9.9, 10.5], "bonds_at_the_saddle": "Co–C 2.64 Å", "log10_prefactor": 14.0}, {"step": "Co(EtCp)* → Co* + (EtCp)*", "rev-vdW-DF2": [-0.3, 0.36, 9.8, 10.4, 10.8], "r²SCAN+rVV10": [-0.31, 0.49, 8.4, 9.2, 9.8], "optB88-vdW": [-0.13, 0.48, 8.5, 9.3, 9.9], "RPBE": [-0.07, 0.59, 7.3, 8.3, 9.1], "bonds_at_the_saddle": "Co–C 2.79 Å", "log10_prefactor": 13.5}, {"step": "(EtCp)* → cyclo[C(CHCH3)CHCHCHCH]* + H*", "rev-vdW-DF2": [-0.24, 0.14, 10.9, 11.0, 11.0], "r²SCAN+rVV10": [-0.39, 0.07, 11.6, 11.5, 11.5], "optB88-vdW": [-0.23, 0.19, 10.4, 10.5, 10.6], "RPBE": [0.2, 0.58, 6.2, 7.0, 7.6], "bonds_at_the_saddle": "C–H 1.54 Å", "log10_prefactor": 12.2}, {"step": "cyclo[C(CHCH3)CHCHCHCH]* → cyclo[C(CCH3)CHCHCHCH]* + H*", "times": "2", "rev-vdW-DF2": [0.05, 1.08, 3.7, 5.6, 6.9], "r²SCAN+rVV10": [-0.06, 1.05, 4.1, 5.8, 7.1], "optB88-vdW": [0.06, 1.19, 2.6, 4.6, 6.1], "RPBE": [0.1, 1.15, 3.1, 5.0, 6.4], "bonds_at_the_saddle": "C–H 1.89 Å", "log10_prefactor": 15.1}, {"step": "cyclo[C(CCH3)CHCHCHCH]* → cyclo[C(CCH2)CHCHCHCH]* + H*", "times": "2", "rev-vdW-DF2": [0.59, 0.85, 4.1, 5.5, 6.6], "r²SCAN+rVV10": [0.51, 0.79, 4.7, 6.1, 7.0], "optB88-vdW": [0.68, 0.98, 2.7, 4.4, 5.6], "RPBE": [0.72, 0.97, 2.9, 4.6, 5.7], "bonds_at_the_saddle": "C–H 1.59 Å", "log10_prefactor": 13.0}, {"step": "cyclo[C(CCH2)CHCHCHCH]* → cyclo[C(CCH2)CCHCHCH]* + H*", "times": "2", "rev-vdW-DF2": [-0.05, 0.68, 7.6, 8.8, 9.6], "r²SCAN+rVV10": [-0.12, 0.68, 7.6, 8.8, 9.6], "optB88-vdW": [-0.09, 8.4, 9.4, 10.1], "RPBE": [-0.2, 0.48, 9.7, 10.5, 11.1], "bonds_at_the_saddle": "C–H 1.67 Å", "log10_prefactor": 14.8}, {"step": "cyclo[C(CCH2)CCHCHCH]* → cyclo[CCCHCHCH]* + CH2C*", "times": "2", "rev-vdW-DF2": [0.45, 1.8, -5.1, -1.8, 0.5], "r²SCAN+rVV10": [0.48, 1.91, -6.2, -2.8, -0.3], "optB88-vdW": [0.24, 1.8, -5.1, -1.8, 0.5], "RPBE": [0.5, 1.78, -4.9, -1.6, 0.6], "bonds_at_the_saddle": "C–C 2.36 Å", "log10_prefactor": 14.0}, {"step": "CH2C* → CHC* + H*", "times": "2", "rev-vdW-DF2": [0.41, 1.16, 2.1, 4.0, 5.4], "r²SCAN+rVV10": [0.14, 0.96, 4.3, 5.8, 6.9], "optB88-vdW": [0.56, 1.36, 0.0, 2.3, 3.9], "RPBE": [0.53, 1.21, 1.6, 3.6, 5.1], "bonds_at_the_saddle": "C–H 1.55 Å", "log10_prefactor": 14.3}, {"step": "CHC* → C2* + H*", "times": "2", "rev-vdW-DF2": [0.43, 1.29, 0.8, 3.1, 4.6], "r²SCAN+rVV10": [0.31, 1.4, -0.4, 2.0, 3.7], "optB88-vdW": [0.41, 1.31, 0.6, 2.9, 4.5], "RPBE": [0.49, 1.3, 0.7, 2.9, 4.5], "bonds_at_the_saddle": "C–H 1.61 Å", "log10_prefactor": 14.4}, {"step": "C2* → 2 C*", "times": "2/3", "rev-vdW-DF2": [0.64, 1.59, -3.5, -0.6, 1.4], "r²SCAN+rVV10": [0.49, 1.84, -6.2, -2.8, -0.5], "optB88-vdW": [0.66, 1.55, -3.1, -0.3, 1.7], "RPBE": [0.55, 1.69, -4.5, -1.5, 0.7], "bonds_at_the_saddle": "C–C 2.17 Å", "log10_prefactor": 13.3}, {"step": "C2* + C* → CCC*", "times": "4/3", "rev-vdW-DF2": [-0.55, 1.29, -0.4, 2.0, 3.6], "r²SCAN+rVV10": [-0.35, 1.52, -2.9, -0.1, 1.9], "optB88-vdW": [-0.49, 1.3, -0.5, 1.9, 3.5], "RPBE": [-0.46, 1.43, -1.9, 0.8, 2.6], "bonds_at_the_saddle": "C–C 2.22 Å", "log10_prefactor": 13.3}, {"step": "2 H* → H2*", "times": "6", "rev-vdW-DF2": [0.13, 0.34, 10.7, 11.4, 11.8], "r²SCAN+rVV10": [0.29, 0.49, 9.2, 10.1, 10.7], "optB88-vdW": [0.09, 0.34, 10.7, 11.4, 11.8], "RPBE": [0.07, 0.31, 11.1, 11.7, 12.1], "bonds_at_the_saddle": "H–H 1.38 Å", "log10_prefactor": 14.4}, {"step": "H2* → H2(g)", "times": "6", "rev-vdW-DF2": [0.39, 0.39, 11.3, 11.8, 12.2], "r²SCAN+rVV10": [0.52, 0.52, 9.9, 10.7, 11.2], "optB88-vdW": [0.36, 0.36, 11.6, 12.1, 12.4], "RPBE": [0.22, 0.22, 13.0, 13.1, 13.1], "log10_prefactor": 15.3}, {"step": "Co* → Co(s)", "reaction_energy_eV": {"rev-vdW-DF2": 1.18, "r²SCAN+rVV10": 1.08, "optB88-vdW": 1.07, "RPBE": 1.26}}, {"step": "1/2 Co(s) + Si* → 1/2 CoSi2(s)", "times": "2", "reaction_energy_eV": {"rev-vdW-DF2": -0.68, "r²SCAN+rVV10": -0.55, "RPBE": -0.56}}]}, {"dose": "Si2Cl6", "sum": "Si2Cl6(g) + 4 Si* → 6 SiCl*", "steps": [{"step": "Si2Cl6(g) → Si2Cl6*", "rev-vdW-DF2": [-0.58, 0.0, 4.7, 4.7, 4.6], "r²SCAN+rVV10": [-0.68, 0.0, 4.7, 4.7, 4.6], "optB88-vdW": [-0.75, 0.0, 4.7, 4.7, 4.6], "RPBE": [-6.4, -5.1, -4.1]}, {"step": "Si2Cl6* → 2 SiCl3*", "note": "Its top is the highest of several saddles.", "rev-vdW-DF2": [-1.6, 0.36, 8.3, 9.0, 9.4], "r²SCAN+rVV10": [-1.75, 0.44, 7.5, 8.3, 8.8], "optB88-vdW": [-1.42, 0.42, 7.7, 8.4, 9.0], "RPBE": [-1.22, 0.67, 5.0, 6.2, 7.1], "bonds_at_the_saddle": "Si–Si 2.40 Å", "log10_prefactor": 12.1}, {"step": "SiCl3* → SiCl2* + Cl*", "times": "2", "rev-vdW-DF2": [-0.01, 0.15, 10.9, 11.2, 11.4], "r²SCAN+rVV10": [-0.1, 0.13, 11.2, 11.4, 11.6], "optB88-vdW": [0.0, 0.17, 10.6, 11.0, 11.2], "RPBE": [0.01, 0.17, 10.6, 11.0, 11.2], "bonds_at_the_saddle": "Cl–Si 2.56 Å", "log10_prefactor": 12.5}, {"step": "SiCl2* → SiCl* + Cl*", "times": "2", "rev-vdW-DF2": [-0.48, 0.34, 9.2, 9.9, 10.3], "r²SCAN+rVV10": [-0.7, 0.31, 9.6, 10.1, 10.5], "optB88-vdW": [-0.32, 0.47, 7.9, 8.7, 9.3], "RPBE": [-0.48, 0.35, 9.2, 9.8, 10.2], "bonds_at_the_saddle": "Si–Cl 2.61 Å", "log10_prefactor": 12.8}, {"step": "Cl* + Si* → SiCl*", "times": "4", "rev-vdW-DF2": [-0.43, 0.52, 7.6, 8.6, 9.2], "r²SCAN+rVV10": [-0.47, 0.76, 5.0, 6.4, 7.4], "optB88-vdW": [-0.31, 0.54, 7.4, 8.4, 9.1], "RPBE": [-0.6, 6.7, 7.8, 8.6], "bonds_at_the_saddle": "Si–Cl 2.77 Å", "log10_prefactor": 13.1}]}, {"dose": "H2", "sum": "2 cyclo[CCCHCHCH]* + 4/3 CCC* + 14 H2(g) + 6 SiCl* → 7 C2H4(g) + 6 HCl(g) + 6 Si*", "steps": [{"step": "cyclo[CCCHCHCH]* → CHCHCCCH*", "times": "2", "rev-vdW-DF2": [0.64, 1.93, -5.6, -2.2, 0.2], "r²SCAN+rVV10": [0.66, 1.84, -4.6, -1.4, 0.9], "optB88-vdW": [0.62, 2.11, -7.4, -3.7, -1.1], "RPBE": [0.62, 2.04, -6.7, -3.2, -0.6], "bonds_at_the_saddle": "C–C 2.24 Å", "log10_prefactor": 14.8}, {"step": "CHCHCCCH* → CHCC* + C2H2*", "times": "2", "rev-vdW-DF2": [0.16, 1.52, -2.1, 0.7, 2.6], "r²SCAN+rVV10": [-0.2, 1.37, -0.5, 2.0, 3.7], "optB88-vdW": [0.31, 1.66, -3.6, -0.6, 1.5], "RPBE": [0.23, 1.56, -2.6, 0.3, 2.3], "bonds_at_the_saddle": "C–C 2.20 Å", "log10_prefactor": 14.0}, {"step": "H2(g) → H2*", "times": "14", "rev-vdW-DF2": [-0.39, 0.0, 5.8, 5.7, 5.7], "r²SCAN+rVV10": [-0.52, 0.0, 5.8, 5.7, 5.7], "optB88-vdW": [-0.36, 0.0, 5.8, 5.7, 5.7], "RPBE": [-0.22, 0.0, 5.7, 5.5, 5.3]}, {"step": "SiCl* → Cl* + Si*", "times": "6", "rev-vdW-DF2": [0.43, 0.95, 2.8, 4.5, 5.8], "r²SCAN+rVV10": [0.47, 1.23, -0.3, 2.0, 3.6], "optB88-vdW": [0.31, 0.86, 3.8, 5.4, 6.5], "RPBE": [0.6, 1.21, 0.0, 2.2, 3.8], "bonds_at_the_saddle": "Si–Cl 2.77 Å", "log10_prefactor": 12.9}, {"step": "H2* → 2 H*", "times": "14", "rev-vdW-DF2": [-0.13, 0.21, 12.0, 12.3, 12.5], "r²SCAN+rVV10": [-0.29, 0.2, 12.2, 12.5, 12.7], "optB88-vdW": [-0.09, 0.25, 11.7, 12.0, 12.3], "RPBE": [-0.07, 0.24, 11.8, 12.1, 12.3], "bonds_at_the_saddle": "H–H 1.38 Å", "log10_prefactor": 14.2}, {"step": "CCC* + H* → CHCC*", "times": "4/3", "rev-vdW-DF2": [-0.86, 0.58, 7.5, 8.5, 9.3], "r²SCAN+rVV10": [-0.82, 0.7, 6.2, 7.5, 8.4], "optB88-vdW": [-0.88, 7.2, 8.3, 9.1], "RPBE": [-0.93, 0.6, 7.2, 8.3, 9.1], "bonds_at_the_saddle": "C–H 1.77 Å", "log10_prefactor": 13.6}, {"step": "CHCC* → C2* + CH*", "times": "10/3", "rev-vdW-DF2": [0.5, 1.64, -4.0, -1.0, 1.1], "r²SCAN+rVV10": [0.31, 1.75, -5.1, -2.0, 0.3], "optB88-vdW": [0.46, 1.6, -3.5, -0.6, 1.4], "RPBE": [0.43, 1.61, -3.6, -0.7, 1.3], "bonds_at_the_saddle": "C–C 2.26 Å", "log10_prefactor": 13.4}, {"step": "C2* + H* → CHC*", "times": "10/3", "rev-vdW-DF2": [-0.43, 0.86, 4.5, 6.0, 7.1], "r²SCAN+rVV10": [-0.31, 1.09, 2.0, 4.0, 5.4], "optB88-vdW": [-0.41, 0.9, 4.0, 5.7, 6.8], "RPBE": [-0.49, 0.81, 5.0, 6.4, 7.5], "bonds_at_the_saddle": "C–H 1.61 Å", "log10_prefactor": 13.6}, {"step": "CHC* + H* → C2H2*", "times": "10/3", "rev-vdW-DF2": [-1.01, 0.82, 4.9, 6.4, 7.4], "r²SCAN+rVV10": [-0.97, 0.94, 3.6, 5.3, 6.4], "optB88-vdW": [-1.03, 0.9, 4.0, 5.6, 6.7], "RPBE": [-1.07, 0.85, 4.6, 6.1, 7.1], "bonds_at_the_saddle": "C–H 1.60 Å", "log10_prefactor": 13.6}, {"step": "C2H2* + H* → CH2CH*", "times": "16/3", "rev-vdW-DF2": [-0.11, 6.6, 7.7, 8.5], "r²SCAN+rVV10": [0.11, 0.74, 5.2, 6.6, 7.6], "optB88-vdW": [-0.18, 0.63, 6.4, 7.6, 8.4], "RPBE": [-0.22, 0.58, 6.9, 8.0, 8.8], "bonds_at_the_saddle": "C–H 1.45 Å", "log10_prefactor": 13.1}, {"step": "CH* + H* → CH2*", "times": "5/3", "rev-vdW-DF2": [-0.41, 0.88, 4.1, 5.7, 6.9], "r²SCAN+rVV10": [-0.22, 1.2, 0.8, 3.0, 4.6], "optB88-vdW": [-0.49, 0.8, 5.0, 6.5, 7.5], "RPBE": [-0.45, 0.85, 4.4, 6.0, 7.1], "bonds_at_the_saddle": "C–H 1.68 Å", "log10_prefactor": 13.5}, {"step": "CH2* + CH* → CH2CH*", "times": "5/3", "rev-vdW-DF2": [0.04, 1.2, 0.1, 2.3, 3.9], "r²SCAN+rVV10": [0.27, 1.44, -2.5, 0.2, 2.1], "optB88-vdW": [0.04, 1.18, 0.2, 2.5, 4.0], "RPBE": [0.04, 1.23, -0.3, 2.0, 3.6], "bonds_at_the_saddle": "C–C 2.06 Å", "log10_prefactor": 12.9}, {"step": "CH2CH* + H* → C2H4*", "times": "7", "rev-vdW-DF2": [-0.28, 0.79, 4.6, 6.1, 7.1], "r²SCAN+rVV10": [-0.17, 0.72, 5.4, 6.7, 7.6], "optB88-vdW": [-0.41, 0.9, 3.5, 5.1, 6.3], "RPBE": [-0.44, 0.85, 4.0, 5.5, 6.6], "bonds_at_the_saddle": "C–H 1.46 Å", "log10_prefactor": 13.0}, {"step": "C2H4* → C2H4(g)", "times": "7", "rev-vdW-DF2": [1.42, 1.42, 2.6, 5.1, 6.8], "r²SCAN+rVV10": [1.61, 1.61, 0.6, 3.5, 5.4], "optB88-vdW": [1.48, 1.48, 1.9, 4.5, 6.3], "RPBE": [0.85, 0.85, 8.7, 10.1, 11.1], "log10_prefactor": 17.6}, {"step": "Cl* + H* → HCl*", "times": "6", "rev-vdW-DF2": [1.09, 1.17, 1.6, 3.7, 5.1], "r²SCAN+rVV10": [1.31, 1.41, -1.0, 1.5, 3.3], "optB88-vdW": [1.06, 1.15, 1.7, 3.8, 5.2], "RPBE": [0.92, 1.01, 3.2, 5.0, 6.3], "bonds_at_the_saddle": "Cl–H 1.47 Å", "log10_prefactor": 13.9}, {"step": "HCl* → HCl(g)", "times": "6", "rev-vdW-DF2": [0.28, 0.28, 11.7, 12.0, 12.2], "r²SCAN+rVV10": [0.34, 0.34, 10.9, 11.4, 11.7], "optB88-vdW": [0.31, 0.31, 11.3, 11.7, 12.0], "RPBE": [-0.08, 0.0, 13.0, 13.1, 13.1], "log10_prefactor": 14.4}]}]}, "competing_reactions": {"fastest_steps_of_each_reactant_and_ligand": {"Co(EtCp)2*": [{"step": "Co(EtCp)2* → Co(cyclo[C(CHCH3)CHCHCHCH])(EtCp)* + H*", "values": "as above"}, {"step": "Co(EtCp)2* → Co(EtCp)2(g)", "rev-vdW-DF2": [1.75, 1.75, 1.6, 4.6, 6.7], "r²SCAN+rVV10": [1.74, 1.74, 1.7, 4.7, 6.8], "optB88-vdW": [1.89, 1.89, 0.2, 3.4, 5.7], "RPBE": [0.47, 0.47, 13.0, 13.1, 13.1], "log10_prefactor": 20.0}, {"step": "Co(EtCp)2* + H* → Co(EtCp)* + EtCpH*", "note": "Its top is the highest of several saddles.", "rev-vdW-DF2": [-1.86, 1.65, -3.8, -0.9, 1.1], "r²SCAN+rVV10": [-2.09, 1.51, -2.3, 0.3, 2.2], "optB88-vdW": [-1.77, 1.67, -4.1, -1.1, 0.9], "RPBE": [-0.87, 2.05, -8.1, -4.4, -1.9], "bonds_at_the_saddle": "Co–C 2.01 Å, C–H 2.88 Å", "log10_prefactor": 13.6}], "Si2Cl6*": [{"step": "Si2Cl6* → Si2Cl6(g)", "rev-vdW-DF2": [0.58, 0.58, 11.5, 12.4, 12.9], "r²SCAN+rVV10": [0.68, 0.68, 10.5, 11.5, 12.2], "optB88-vdW": [0.75, 0.75, 9.7, 10.9, 11.7], "RPBE": [0.0, 13.0, 13.1, 13.1], "log10_prefactor": 17.5}, {"step": "Si2Cl6* → SiCl2SiCl3* + Cl*", "note": "Its top is the highest of several saddles.", "rev-vdW-DF2": [-1.22, 0.36, 8.4, 9.0, 9.5], "r²SCAN+rVV10": [-1.34, 0.43, 7.6, 8.4, 8.9], "optB88-vdW": [-1.11, 0.42, 7.8, 8.5, 9.1], "RPBE": [-0.83, 0.66, 5.2, 6.4, 7.2], "bonds_at_the_saddle": "Cl–Si 2.17 Å", "log10_prefactor": 12.2}, {"step": "Si2Cl6* → 2 SiCl3*", "values": "as above"}], "H2*": [{"step": "H2* → 2 H*", "values": "as above"}, {"step": "H2* → H2(g)", "values": "as above"}], "(EtCp)*": [{"step": "(EtCp)* → cyclo[C(CHCH3)CHCHCHCH]* + H*", "values": "as above"}, {"step": "(EtCp)* → CH3CH2CCHCHCHCH*", "rev-vdW-DF2": [0.03, 0.79, 4.5, 5.8, 6.8], "r²SCAN+rVV10": [-0.14, 0.57, 6.8, 7.8, 8.4], "optB88-vdW": [0.09, 0.91, 3.1, 4.7, 5.9], "RPBE": [0.34, 0.97, 2.5, 4.2, 5.4], "bonds_at_the_saddle": "C–C 2.11 Å", "log10_prefactor": 12.8}]}, "the_precursor_alone": {"about": "One dose and purge of the precursor on the clean face at 400 °C, in rev-vdW-DF2's simulation.", "gases_given_off_less_taken_up_per_nm2": {"H2(g)": 6.6, "Co(EtCp)2(g)": -1.2, "cyclo[C(CHCH3)CHCHCHCH](g)": 0.012}, "left_on_each_nm2": {"Si*": 7.0, "Co*": 3.9, "cyclo[CCCHCHCH]*": 1.6, "CCC*": 0.89, "cyclo[C(CCH2)CCHCHCH]*": 0.82, "C2*": 0.17}, "one_of_its_routes": "Co(EtCp)2(g) → Co* + 2 cyclo[C(CCH2)CCHCHCH]* + 4 H2(g)", "steps": [{"step": "Co(EtCp)2(g) → Co(EtCp)2*", "values": "as above"}, {"step": "Co(EtCp)2* → Co(cyclo[C(CHCH3)CHCHCHCH])(EtCp)* + H*", "values": "as above"}, {"step": "Co(cyclo[C(CHCH3)CHCHCHCH])(EtCp)* → Co(EtCp)* + cyclo[C(CHCH3)CHCHCHCH]*", "values": "as above"}, {"step": "Co(EtCp)* → Co* + (EtCp)*", "values": "as above"}, {"step": "(EtCp)* → cyclo[C(CHCH3)CHCHCHCH]* + H*", "values": "as above"}, {"step": "cyclo[C(CHCH3)CHCHCHCH]* → cyclo[C(CCH3)CHCHCHCH]* + H*", "times": "2", "values": "as above"}, {"step": "cyclo[C(CCH3)CHCHCHCH]* → cyclo[C(CCH2)CHCHCHCH]* + H*", "times": "2", "values": "as above"}, {"step": "cyclo[C(CCH2)CHCHCHCH]* → cyclo[C(CCH2)CCHCHCH]* + H*", "times": "2", "values": "as above"}, {"step": "2 H* → H2*", "times": "4", "values": "as above"}, {"step": "H2* → H2(g)", "times": "4", "values": "as above"}]}, "by_thermodynamics": {"about": "Each reactant's most favourable overall reaction by itself or with the film, whatever its rate, among the calculated solids and this network's gases, by rev-vdW-DF2's free energy at 300 °C.", "Co(EtCp)2": {"reaction": "15 CoSi2(s) + Co(EtCp)2(g) → 16 CoSi(s) + 14 SiC(s) + 9 H2(g)", "electronic energy, and free energy at 200, 300 and 400 °C with each gas at 1 bar, in eV": {"rev-vdW-DF2": [-6.59, -11.88, -12.59, -13.29], "r²SCAN+rVV10": [-6.33, -11.62, -12.33, -13.03], "optB88-vdW": [-7.06, -12.35, -13.06, -13.76], "RPBE": [-2.45, -7.74, -8.45, -9.15]}, "agreement": "The functionals agree on the sign at 300 °C, where they differ by up to 4.61 eV, or 40% of its mean size."}, "Si2Cl6": {"reaction": "Si2Cl6(g) → 1/2 Si(s) + 3/2 SiCl4(g)", "electronic energy, and free energy at 200, 300 and 400 °C with each gas at 1 bar, in eV": {"rev-vdW-DF2": [-0.11, -0.37, -0.41, -0.46], "r²SCAN+rVV10": [-0.16, -0.42, -0.46, -0.51], "optB88-vdW": [-0.07, -0.33, -0.38, -0.42], "RPBE": [-0.11, -0.38, -0.42, -0.47]}, "agreement": "The functionals agree on the sign at 300 °C, where they differ by up to 0.08 eV, or 19% of its mean size."}, "H2": "none"}, "decomposition_in_the_gas": {"method": "Single points in Gaussian bases in our DFT code, on PBE0-D3(BJ) structures, for the single steps that a search with the learned potential OrbMol-v2 found likeliest. Saddles have transition-state theory's rates, and bonds that break without one a ceiling, from rejoining at every collision. The rates are for 10 Pa of the vapour in 100 Pa of N2, and are forward ones alone, so less is lost where the products rejoin. Surfaces, chains and routes of several steps aren't counted, and can be far faster. Against 5 measured rates of silanes' and aluminium alkyls' eliminations at high pressure, the rates were off by a mean factor of 18.1 in ωB97M-V, 19.8 in PBE0-D3(BJ) and 86.0 in r²SCAN-D4. As free-energy barriers, in ωB97M-V, 8 differences between them of over 0.2 eV (0.68 on average) were 29% off, and 100% had the right sign. So ωB97M-V missed our pass mark (tenfold, with differences under 50% off and 85% right in sign). No transition metal's rate was checked, nor the slowing at low pressure. These rates aren't in the simulation.", "Co(EtCp)2": {"fastest_at_400_°C": "Co(EtCp)2 → Co(cyclo[C(CH2)CHCHCHCH])(EtCp) + CH3", "doubts": ["Some of these results are doubtful; see the notes after them."], "log10 of a ceiling on the calculated channels' forward rate per second at 200, 300 and 400 °C": {"ωB97M-V": [-14.2, -8.6, -4.6], "PBE0-D3(BJ)": [-12.2, -7.0, -3.3], "r²SCAN-D4": [-6.2, -2.0, 0.9], "ωB97M(2)": [-1.8, 1.6, 4.0]}, "notes_on_the_results": {"doubts": ["The energy of Co(EtCp)2 → Co(cyclo[C(CH2)CHCHCHCH])(EtCp) + CH3 by ωB97M(2) lies 40 kJ/mol outside the other functionals' 238 to 310 (all electronic). Either side may be wrong."]}}, "Si2Cl6": {"fastest_at_400_°C": "Si2Cl6 → SiCl4 + SiCl2", "log10 of the calculated channels' forward rate per second at 200, 300 and 400 °C": {"ωB97M-V": [-7.2, -3.5, -1.0], "PBE0-D3(BJ)": [-7.7, -3.9, -1.3], "r²SCAN-D4": [-7.7, -4.0, -1.3], "ωB97M(2)": [-8.3, -4.4, -1.7], "CCSD(T)": [-8.8, -4.8, -2.1]}}, "H2": {"fastest_at_400_°C": "H2 → 2 H", "log10 of a ceiling on the calculated channels' forward rate per second at 200, 300 and 400 °C": {"ωB97M-V": [-39.8, -31.6, -25.8], "PBE0-D3(BJ)": [-38.0, -30.1, -24.5], "r²SCAN-D4": [-39.4, -31.3, -25.6], "ωB97M(2)": [-39.8, -31.6, -25.8], "CCSD(T)": [-40.2, -31.9, -26.1]}}}}, "simulated_growth": {"about": "Simulated every 25 °C. Growth is the metal's atoms a nm² in the last cycle, and counts from 0.15. It's unlimited, as in chemical vapour deposition, if it's over 30 or if a dose of the precursor by itself still deposits over a quarter as much after 200 to 1,900 s of it, on the shared steps, which lack any traps or routes that this cycle's add. That deposit may then still be changing, by tenfold or more. What one reactant deposits otherwise is named at about that share, and etching is a net loss of the metal. Such rates assume an endless supply of gas. Self-limited growth needn't be saturated, since the cycle may clear the residues that stop a reactant by itself. A window is where growth is self-limited, the metal's share of the deposit is within 9 at.% of the film's, the precursor doesn't go on depositing with its residues, and no foreign solid is named. One is named only if it's favoured at the end of every dose (in unlimited growth, of the precursor's), among the elements and the incomplete set of compounds, nearly all binary, that were calculated. The face also has to hold over one atom a nm² of each of its foreign elements, even if only in whole ligands, so a solid may be favoured within a window too. Of several, the one that gains most for each of its atoms is named, though another may be more stable. All four functionals put every checked deposition from a halide, a carbonyl or RuO4 too far uphill, by about half of its enthalpy's mean size, so a lack of growth, or etching, may be false even where they agree.", "doubt": "Any metal from the precursor by itself grows at this compound face's rates, though it would soon cover the face, so such growth may be false. The precursor's carbon has no sink in the model's main runs, so any that stays shuts the face, and limits the growth by assumption. A lack of deposition by the precursor alone, or a window's upper end, is therefore no sign that it's stable. In the other limit, if its carbon can also become graphite with no barrier, which may be too easy, the precursor alone first goes on depositing at 400 °C in rev-vdW-DF2. Only bare C atoms and chains become graphite, so any other fragments can jam the face, and delay that by over 100 K.", "rev-vdW-DF2": {"outcomes": {"50 to 125 °C": "no growth of CoSi2", "150 to 375 °C": "no growth of CoSi2, with solid SiC favoured", "400 °C": "no growth of CoSi2, with solid C favoured", "425 to 450 °C": "self-limited growth, with solid C favoured", "475 to 500 °C": "self-limited growth, off the film's composition, with solid C favoured; a dose converts or removes nearly all of the main solid within reach, so the amounts may depend on that assumed depth", "525 to 650 °C": "self-limited growth, off the film's composition; a dose converts or removes nearly all of the main solid within reach, so the amounts may depend on that assumed depth"}, "°C": [100, 150, 200, 250, 300, 350, 400], "Co in a cycle": [0, 0, 0.0071, 0.011, 0.0078, 0.0055, 0.081], "Si in a cycle": [0, 0, 0.0052, 0.022, 0.016, 0.011, 0.16], "Co from the precursor alone, with no sink for its carbon": [0, 0, 0, 0, 0, 0, 0], "Co from the precursor alone, if its residues can form solids, and its carbon graphite, with no barrier": [0, 0, 0, 0, 0.0054, 0.017, 0.19], "still_changing_in_the_last_cycle": "300 and 350 °C", "C left in broken ligands by its first dose": [17, 17, 17, 17, 17, 17, 17], "at_400_°C_where_the_cycles_give_no_growth": {"left_on_each_nm2": {"Si*": 14, "CHCHCCC*": 2.8, "Co*": 2.7, "cyclo[CCCHCHCH]*": 0.49}, "most_limiting_step": "None was found within a few cycles, but making CH2CH* + H* → C2H4* ten times faster both ways helps later. Over the last 20 of 200 more cycles the mean growth is 0.12 with that haste, and 0.081 without. No other step was followed so long."}}, "r²SCAN+rVV10": {"outcomes": {"50 to 350 °C": "no growth of CoSi2", "375 to 400 °C": "no growth of CoSi2, with solid SiC favoured", "425 to 475 °C": "self-limited growth, with solid SiC favoured", "500 to 550 °C": "self-limited growth", "575 to 600 °C": "self-limited growth, off the film's composition", "625 to 650 °C": "self-limited growth, off the film's composition; a dose converts or removes nearly all of the main solid within reach, so the amounts may depend on that assumed depth"}, "°C": [100, 150, 200, 250, 300, 350, 400], "Co in a cycle": [0, 0, 0.03, 0.042, 0.036, 0.0092, 0.063], "Si in a cycle": [0, 0, 0, 0.032, 0.072, 0.019, 0.12], "Co from the precursor alone, with no sink for its carbon": [0, 0, 0, 0, 0, 0, 0], "Co from the precursor alone, if its residues can form solids, and its carbon graphite, with no barrier": [0, 0, 0, 0, 0, 0.036, 0.63], "still_changing_in_the_last_cycle": "200 and 325 to 375 °C", "earlier_cycles_that_did_grow_where_the_last_doesn't,_if_ten_or_more": {"400 °C": 11}, "C left in broken ligands by its first dose": [17, 17, 17, 17, 17, 17, 17], "at_400_°C_where_the_cycles_give_no_growth": {"left_on_each_nm2": {"Si*": 14, "CHCHCCC*": 3.3, "Co*": 3.1, "SiCl*": 0.58}, "most_limiting_step": "CHCHCCC* → CCC* + C2H2*, in the dose and purge of H2. Its barrier on the bare face is 2.15 eV. Made ten times faster both ways, it raises the growth a few cycles later from 0.063 to 0.34, the most of 35 tried that pile up no residue. Over the last 20 of 200 more cycles the mean growth is 0.38 with that haste, and 0.063 without."}}, "optB88-vdW": {"outcomes": {"50 to 125 °C": "no growth of CoSi2", "150 to 375 °C": "no growth of CoSi2, with solid SiC favoured", "400 °C": "no growth of CoSi2, with solid C favoured; a dose converts or removes nearly all of the main solid within reach, so the amounts may depend on that assumed depth", "425 to 500 °C": "self-limited growth, off the film's composition, with solid C favoured; a dose converts or removes nearly all of the main solid within reach, so the amounts may depend on that assumed depth", "525 to 650 °C": "self-limited growth, off the film's composition"}, "°C": [100, 150, 200, 250, 300, 350, 400], "Co in a cycle": [0, 0, 0.01, 0.019, 0.021, 0.017, 0.035], "Si in a cycle": [0, 0, 0.02, 0.038, 0.042, 0.034, 0.024], "Co from the precursor alone, with no sink for its carbon": [0, 0, 0, 0, 0, 0.014, 0], "Co from the precursor alone, if its residues can form solids, and its carbon graphite, with no barrier": [0, 0, 0, 0, 0.022, 0.026, 0.11], "C left in broken ligands by its first dose": [17, 17, 17, 17, 17, 17, 17], "at_400_°C_where_the_cycles_give_no_growth": {"left_on_each_nm2": {"Co*": 5.0, "CHCHCCC*": 2.6, "CoCl*": 1.4, "cyclo[CCCHCHCH]*": 0.95}, "most_limiting_step": "cyclo[C(CHCH3)CHCHCHCH]* → cyclo[C(CHCH3)CHCHCHCH](g), in the dose and purge of Co(EtCp)2. Its barrier on the bare face is 2.15 eV. Made ten times faster both ways, it raises the growth a few cycles later from 0.035 to 0.14, the most of 30 tried that pile up no residue. Over the last 20 of 200 more cycles the mean growth is 0.15 with that haste, and 0.035 without."}}, "RPBE": {"outcomes": {"50 to 650 °C": "no growth of CoSi2"}, "°C": [100, 150, 200, 250, 300, 350, 400], "Co in a cycle": [0, 0, 0, 0, 0, 0, 0], "Si in a cycle": [0, 0, 0, 0, 0, 0, 0], "Co from the precursor alone, with no sink for its carbon": [0, 0, 0, 0, 0, 0, "etches all within reach"], "Co from the precursor alone, if its residues can form solids, and its carbon graphite, with no barrier": [0, 0, 0, 0, 0, 0, 0], "where_the_film_loses_almost_only_Si,_which_can't_last": "450 to 650 °C", "C left in broken ligands by its first dose": [0, 0, 0, 0, 0, 0, 0], "at_400_°C_where_the_cycles_give_no_growth": {"left_on_each_nm2": {"Si*": 10, "Co*": 4.6}}}, "rev-vdW-DF2, if every adsorbate crowds every other": {"50 to 75 °C": "no growth of CoSi2", "100 to 325 °C": "no growth of CoSi2, with solid SiC favoured", "350 to 425 °C": "no growth of CoSi2, with solid C favoured", "450 to 650 °C": "no growth of CoSi2"}, "rev-vdW-DF2, if a metal atom can join or leave the film with one halogen, as at a kink": {"50 to 125 °C": "no growth of CoSi2", "150 to 375 °C": "no growth of CoSi2, with solid SiC favoured", "400 °C": "no growth of CoSi2, with solid C favoured", "425 to 450 °C": "self-limited growth, with solid C favoured", "475 to 500 °C": "self-limited growth, off the film's composition, with solid C favoured; a dose converts or removes nearly all of the main solid within reach, so the amounts may depend on that assumed depth", "525 to 650 °C": "self-limited growth, off the film's composition; a dose converts or removes nearly all of the main solid within reach, so the amounts may depend on that assumed depth"}}, "one_simulated_cycle": {"about": "Cycle 79 of rev-vdW-DF2's simulation at 425 °C, on each nm². Only the largest amounts are given.", "doses": [{"dose": "Co(EtCp)2", "gases_given_off_less_taken_up": {"H2(g)": 0.97, "Co(EtCp)2(g)": -0.18, "cyclo[C(CHCH3)CHCHCHCH](g)": 0.057}, "left_after_its_purge": {"Si*": 13, "CHCHCCC*": 3.0, "Co*": 3.0, "cyclo[CCCHCHCH]*": 0.38, "CCC*": 0.22}, "change_in_solids": {"CoSi2(s)": 0.11}}, {"dose": "Si2Cl6", "gases_given_off_less_taken_up": {"Si2Cl6(g)": -0.18, "H2(g)": 0.075, "SiCl2(g)": 0.0052}, "left_after_its_purge": {"Si*": 12, "CHCHCCC*": 3.2, "Co*": 2.8, "SiCl*": 1.1, "cyclo[CCCHCHCH]*": 0.23, "CCC*": 0.22}, "change_in_solids": {"CoSi2(s)": 0.2, "CoSi(s)": -0.022}}, {"dose": "H2", "gases_given_off_less_taken_up": {"H2(g)": -2.5, "HCl(g)": 1.1, "C2H4(g)": 0.71, "CH4(g)": 0.31, "CH3CCH(g)": 0.077, "CH3CHCH2(g)": 0.03, "C2H2(g)": 0.025}, "left_after_its_purge": {"Si*": 13, "CHCHCCC*": 2.9, "Co*": 2.9, "cyclo[CCCHCHCH]*": 0.16}, "change_in_solids": {"CoSi2(s)": -0.13}}]}, "simulated_window_up_to_400_°C": {"rev-vdW-DF2": "none", "r²SCAN+rVV10": "none", "optB88-vdW": "none", "RPBE": "none", "agreement": "No functional has one.", "rev-vdW-DF2, if every adsorbate crowds every other": "none", "rev-vdW-DF2, if a metal atom can join or leave the film with one halogen, as at a kink": "none"}}